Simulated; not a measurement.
{"step": "CH3NC(CH3)NCH2* → CH3NC(CH3)NCH* + H*", "face": "NiAl(110)", "about": "Part of a network of reactions for the thermal atomic layer deposition of NiAl on itself. The slab was cut from the crystal at rev-vdW-DF2's lattice (a = 2.881 Å), and is 6.2 Å thick, with its lowest 50% of atoms held and Al and Ni outermost. In rev-vdW-DF2 it had the lowest surface energy of 8 endings of 5 low-index faces that aren't polar, each in its smallest cell, at chemical potentials midway between those of the film's equilibria with its two neighbouring solids. In rev-vdW-DF2's tests of this slab with Cl, CO and an adatom, a finer k-mesh than the energies' moved an energy of adsorption by up to 0.02 eV (1.2%), a wider cell (where the site was the same) by 0.01 eV (1.1%), and more held layers by 0.04 eV (2.9%), where the percentages are of those energies' mean size.", "method": "Plane-wave PAW DFT in our DFT code. rev-vdW-DF2 made the structures and vibrations, from starts that learned potentials proposed, and r²SCAN+rVV10, optB88-vdW and RPBE are single points on those structures. optB88-vdW is close kin to rev-vdW-DF2, so their agreement shows little, and RPBE has no dispersion, so it binds large fragments too weakly. A star marks what is adsorbed. Each fragment is alone in its cell on a clean face, where a film that grows is crowded and rough. Energies are electronic, with no zero-point energy unless they say so. The slab is Al32Ni32, with its lowest 32 atoms held, in a cell of 0.94 nm² by 25 Å, with a dipole correction. Its k-mesh is 2×2 shifted for structures and 3×3 for energies, which are extrapolated from a Gaussian smearing of 0.2 eV. Each energy had a search for lower electronic states. rev-vdW-DF2's also tested for a magnet, and the other methods have spin only where it found one. Wavenumbers are with the slab held still, so by the reduced mass the stretch of a bond to one of its atoms is too low, by up to about half where that atom is much the lighter. Reactants and products are each at their lowest found, and apart, from runs that aren't among those timed here. Free molecules and solids were relaxed in rev-vdW-DF2 too, in cells and meshes of their own, and each method has one cutoff for them and the slab. Atoms count as bonded within 1.22 times the sum of their covalent radii plus 0.1 Å, and hollows of different stacking aren't told apart.", "search": "The learned potential PET-MAD began 18 scans and 40 guesses with the bonds half made, and refined the lowest, which it also tried at 24 other places. Another learned potential climbed from 32 copies of the lowest tops. DFT tried 2 of the lowest paths, and a lower one may exist. Moves between sites and conformers are taken to be faster than the step. One calculator jumped between all these structures, which is the likely cause of any warning on its trajectory's energy.", "known_errors": ["Against 15 barriers of small molecules on Ru, Rh, Ir and NiAl, derived from measurements (three are those of functionals that match molecular beams, one of them RPBE), the mean absolute error was 0.41 eV (46% of the mean size) in rev-vdW-DF2, 0.50 (55%) in r²SCAN+rVV10, 0.35 (39%) in optB88-vdW and 0.16 (18%) in RPBE. On average rev-vdW-DF2 put the 7 from the gas 0.56 eV (77%) too low, the 5 splittings on the surface 0.29 eV (31%) too low and the 3 recombinations 0.28 eV (22%) too high. In rev-vdW-DF2, 29 differences between them of over 0.2 eV (0.87 on average) were 58% off, and 86% had the right sign. So rev-vdW-DF2 missed our pass mark (0.2 eV and 25%, with differences under 50% off and 85% right in sign). RPBE met it. Trends between faces are barely tested. No measured case had a halogen, a precursor or a large ligand, or was on Mo or a silicide.", "A random 162 steps were searched again on PET-MAD alone, about three times as hard and from another seed. In rev-vdW-DF2 its top was over 0.1 eV lower (about 14% of a typical barrier) in 24, and that much higher in 11. Only 10 of the lower ones were converged saddles that lead to the products, and those were at most 0.5 eV lower.", "As a test of the program alone, VASP made r²SCAN+rVV10 single points on the same structures for 1099 steps of smaller fragments without spin. Its barriers differed from our DFT code's by a mean 0.004 eV (0.6% of their mean size), and by at most 0.03."], "outcome": "The top is a saddle that was converged on DFT's forces, with a negative curvature along its mode. DFT relaxations from its two sides gave the structures before and after it. Those could stop at 0.05 eV/Å, so either may be a shelf and no true minimum.", "top_above_the_reactants_eV": {"rev-vdW-DF2": 0.69, "r²SCAN+rVV10": 0.68, "optB88-vdW": 0.73, "RPBE": 0.8, "range": "0.12 eV, 17% of their mean size (0.05 eV without RPBE)"}, "top_above_the_free_molecule_eV": {"rev-vdW-DF2": -1.71, "r²SCAN+rVV10": -2.03, "optB88-vdW": -1.68, "RPBE": -0.16, "range": "1.87 eV, 134% of their mean size (0.35 eV without RPBE)", "signs": "agree"}, "reaction_energy_eV": {"rev-vdW-DF2": 0.26, "r²SCAN+rVV10": 0.13, "optB88-vdW": 0.35, "RPBE": 0.34, "range": "0.22 eV, 81% of their mean size (0.22 eV without RPBE)", "signs": "agree"}, "rates": {"about": "By transition-state theory, at kT/h over the highest in free energy of the top and the two sides, with no tunnelling, diffusion or count of equivalent paths. Where two fragments meet, a constant is per site, and is to be multiplied by both coverages. The adsorbate's atoms vibrate harmonically on a rigid slab, with imaginary modes and those under 50 cm⁻¹ raised to that, which understates the entropy of what is loosely bound.", "°C": [200, 300, 400], "forward": {"rev-vdW-DF2_zero_point_change_to_the_top_eV": -0.16, "rev-vdW-DF2_prefactor_over_the_top_at_300_°C_per_s": "6.1e+12", "log10_rate_constant_per_s": {"rev-vdW-DF2": [7.1, 8.1, 8.9], "r²SCAN+rVV10": [7.1, 8.2, 8.9], "optB88-vdW": [6.6, 7.8, 8.6], "RPBE": [5.9, 7.1, 8.0], "range": [1.2, 1.1, 0.9], "range_without_RPBE": [0.5, 0.4, 0.3]}}, "backward": {"rev-vdW-DF2_zero_point_change_to_the_top_eV": 0.0, "rev-vdW-DF2_prefactor_over_the_top_at_300_°C_per_s": "5.6e+12", "log10_rate_constant_per_s": {"rev-vdW-DF2": [8.1, 9.0, 9.6], "r²SCAN+rVV10": [6.8, 7.8, 8.6], "optB88-vdW": [8.7, 9.4, 9.9], "RPBE": [7.8, 8.7, 9.3], "range": [1.9, 1.6, 1.3], "range_without_RPBE": [1.9, 1.6, 1.3]}}, "from_the_gas": {"about": "Of an ideal gas that is trapped at every collision, and then either leaves or takes this step, on 15 sites a nm².", "collisions_per_site_and_s_at_10_Pa": [8800.0, 8000.0, 7400.0], "log10_chance_per_collision": {"rev-vdW-DF2": [0.0, 0.0, 0.0], "r²SCAN+rVV10": [0.0, 0.0, 0.0], "optB88-vdW": [0.0, 0.0, 0.0], "RPBE": [-3.7, -4.1, -4.3], "range": [3.7, 4.1, 4.3], "range_without_RPBE": [0.0, 0.0, 0.0]}}}, "in_rev-vdW-DF2": {"apart": {"CH3NC(CH3)NCH2*": "C to 1 Ni; N to 1 Al and 1 Ni; N to 1 Al", "CH3NC(CH3)NCH*": "C to 1 Al and 2 Ni; N to 1 Al and 1 Ni; N to 1 Al", "H*": "H to 1 Al and 2 Ni"}, "along_the_path": {"before": {"eV_against_the_top_on_the_structures_mesh": -0.71, "parting_C1–H2_Å": 1.11, "bonded": "C to 1 Ni; N to 1 Al and 1 Ni; N to 1 Al"}, "top": {"eV_against_the_top_on_the_structures_mesh": 0.0, "parting_C1–H2_Å": 1.77, "bonded": "C to 1 Al and 1 Ni; H to 1 Ni; N to 1 Al and 1 Ni; N to 1 Al"}, "after": {"eV_against_the_top_on_the_structures_mesh": -0.4, "parting_C1–H2_Å": 2.96, "bonded": "C to 1 Al and 2 Ni; H to 1 Al and 2 Ni; N to 1 Al and 1 Ni; N to 1 Al"}}, "at_the_top": {"bonds_to_the_slab_Å": {"C1–Ni(s)": [2.01], "C1–Al(s)": [2.1], "H2–Ni(s)": [1.49], "N4–Al(s)": [2.01], "N4–Ni(s)": [2.02], "N10–Al(s)": [2.0]}, "own_bonds_Å": {"C1–N4": 1.45, "N4–C5": 1.38, "C5–C6": 1.49, "C5–N10": 1.32, "N10–C11": 1.46}, "bader_charge_e": -1.65, "bader_charges_e": {"C1": -0.34, "N4": -1.35, "C5": 0.97, "C6": 0.02, "N10": -1.33, "C11": 0.33}, "work_function_eV": {"clean": 4.89, "with_it": 3.5}, "d_band_centre_of_the_bonded_atoms_when_clean_eV": -1.53, "largest_move_of_a_slab_atom_Å": 0.36, "wavenumbers_cm-1": "695i 48 87 124 142 164 213 235 263 321 340 369 459 500 543 569 648 780 833 935 998 1021 1081 1128 1138 1221 1311 1351 1381 1412 1424 1441 1448 1519 1856 2913 2938 2949 2977 2992 2996 3056", "structure_Å": "C1 0.00 0.00 1.37; H2 0.27 1.75 1.42; H3 0.39 -0.05 2.40; N4 -1.44 -0.15 1.30; C5 -2.26 -0.42 2.38; C6 -1.77 -0.16 3.76; H7 -2.60 -0.04 4.47; H8 -1.14 0.75 3.78; H9 -1.15 -1.00 4.11; N10 -3.46 -0.87 2.09; C11 -4.48 -1.02 3.12; H12 -4.69 -0.07 3.63; H13 -4.19 -1.78 3.87; H14 -5.41 -1.36 2.64; Al(s) 1.14 -1.18 0.06; Ni(s) 0.54 1.36 0.00; Al(s) -2.15 1.13 -0.06; Ni(s) -1.45 -1.46 -0.24; Al(s) -3.90 -1.27 0.18"}}, "notes": ["No barrier was sought between the gas and its adsorbed state."], "run_times": ["a search for a fragment's poses with the learned potential PET-MAD (78 atoms): 476 s on 16 vCPUs (Intel Xeon).", "a search for a step's saddles with the learned potential PET-MAD (78 atoms): 1,685 s on 16 vCPUs (AMD EPYC).", "rev-vdW-DF2 search for a saddle and its ends in our DFT code, with the learned potential PET-MAD choosing the steps, 2 runs (78 atoms): 409 to 618 s each on 16 vCPUs (AMD EPYC).", "rev-vdW-DF2 relaxation of a slab in our DFT code (64 atoms): 23 s on 16 vCPUs (AMD EPYC).", "rev-vdW-DF2 single point on a slab in our DFT code, with a search for lower electronic states, 3 runs (64 to 78 atoms): 12 to 221 s each on 16 vCPUs (AMD EPYC).", "r²SCAN+rVV10 single point on a slab in our DFT code, with a search for lower electronic states, 2 runs (64 to 78 atoms): 68 to 153 s each on 16 vCPUs (AMD EPYC).", "optB88-vdW single point on a slab in our DFT code, with a search for lower electronic states, 2 runs (64 to 78 atoms): 25 to 49 s each on 16 vCPUs (AMD EPYC).", "RPBE single point on a slab in our DFT code, with a search for lower electronic states, 2 runs (64 to 78 atoms): 17 to 36 s each on 16 vCPUs (AMD EPYC).", "searches for saddles and their ends with a learned potential, and not DFT (78 atoms): 30 s on one shared H100.", "rev-vdW-DF2 force constants of an adsorbate by finite differences in our DFT code, 3 runs (78 atoms): 307 to 449 s each on 16 vCPUs (AMD EPYC)."]}